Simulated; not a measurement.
{"formula": "Ca2HoTaO6", "space_group": "P2_1/c", "property": "phonon spectrum", "method": {"name": "harmonic phonons by finite displacements in r²SCAN", "program": "Our DFT code for the forces and phonopy 4.13 for the interpolation, with our own scripts for the force constants and sums", "known_error": "In our tests of r²SCAN on insulators without moments, the highest optical frequency at Γ, without any longitudinal shift, was typically 1.3% from the measured one (91 crystals) and the entropy at 298 K 1.2% (62), with nine in ten within about 6 and 4%, but one soft polar mode was 30% too low."}, "notes": ["The force constants are from frozen waves at 8 distinct wavevectors, on a superlattice that is at least 11 Å across.", "The LO–TO splitting is from Born charges and ε∞ found by perturbation theory in our DFT code with r²SCAN.", "The sums over the modes are given whether or not the crystal survives to each temperature, and leave out anharmonicity and thermal expansion.", "The sums also lack the part of the 4f electrons that are held in the core.", "An instability between the calculated wavevectors could be missed, as could a weak one to a uniform strain.", "The Debye temperature is that of a Debye spectrum with the same mean frequency, and can lie far from the usual one, which rests on the sound waves.", "The dispersion's lines are in the reciprocal axes of the conventional cell, and run from Γ up to the wave that doubles the primitive cell. A point with * is interpolated, which is least sure for the lowest branches, and can make a real mode imaginary. At ζ = 0 the longitudinal modes have their shift for that direction.", "Wavevectors q are in the reciprocal axes of the conventional cell.", "Our tests of these vibrations against measurement had no crystal with a partly filled 4f shell in the core.", "The values leave out spin–orbit coupling.", "The remaining notes are on the crystal's structure and ground state.", "Ho is calculated as trivalent, with its 4f electrons held in the core, so their moment and levels are left out. Its PAW file is pslibrary's, regenerated with an added f projector that was set by agreement with VASP.", "The gap in r²SCAN is usually too narrow, but the 4f levels that are left out, above all Pr's and Tb's, can really lie inside a wide gap, and make the real one narrower still.", "The ground state's values with spin–orbit coupling are our DFT code's without it, plus the changes that VASP finds in r²SCAN, since our DFT code can't add it with our PAW files that hold 4f electrons in the core."], "caution": "The crystal's structure or ground state is in some doubt; see the notes after the results.", "structure": {"cell": {"a": 5.575, "b": 5.8, "c": 9.77, "beta": 124.72}, "sites": [["Ca", "4e", 0.2617, 0.0538, 0.7469], ["Ho", "2a", 0, 0, 0], ["Ta", "2d", 0.5, 0, 0.5], ["O", "4e", 0.1541, 0.0468, 0.2659], ["O", "4e", 0.2649, 0.6847, 0.0544], ["O", "4e", 0.3849, 0.2145, 0.0646]], "relaxed_in": "r²SCAN", "starting_structure": "a calculated one from the Materials Project"}, "values": {"has_imaginary_modes": false, "highest_frequency_cm-1": 794, "optical_frequencies_at_gamma_cm-1": [76, 81, 99, 107, 115, 120, 136, 151, 157, 159, 160, 164, 172, 180, 181, 190, 192, 197, 206, 217, 224, 235, 248, 252, 257, 263, 267, 269, 276, 292, 317, 320, 321, 327, 332, 356, 383, 384, 402, 405, 440, 442, 448, 452, 479, 497, 508, 508, 516, 542, 543, 572, 589, 594, 702, 788, 794], "frequencies_at_zone_boundary_cm-1": {"q = (1/2, 1/2, 1/2)": [57, 57, 82, 82, 96, 96, 105, 105, 114, 114, 138, 138, 158, 158, 162, 162, 182, 182, 184, 184, 212, 212, 232, 232, 234, 234, 252, 252, 272, 272, 292, 292, 320, 320, 339, 339, 364, 364, 379, 379, 381, 381, 417, 417, 448, 448, 479, 479, 507, 507, 522, 522, 535, 535, 583, 583, 710, 710, 787, 787], "q = (0, 0, 1/2)": [61, 61, 65, 65, 96, 96, 117, 117, 135, 135, 149, 149, 155, 155, 164, 164, 184, 184, 194, 194, 207, 207, 227, 227, 241, 241, 252, 252, 268, 268, 285, 285, 305, 305, 323, 323, 340, 340, 366, 366, 420, 420, 433, 433, 447, 447, 464, 464, 506, 506, 542, 542, 549, 549, 590, 590, 702, 702, 790, 790], "q = (1/2, 0, 0)": [73, 83, 87, 91, 97, 100, 101, 113, 114, 116, 120, 125, 157, 164, 166, 168, 182, 186, 195, 197, 213, 223, 229, 235, 236, 239, 251, 254, 262, 266, 276, 293, 301, 314, 319, 332, 348, 362, 376, 378, 387, 390, 414, 428, 464, 473, 476, 477, 529, 537, 544, 550, 551, 559, 566, 573, 715, 720, 781, 782], "q = (0, 1/2, 0)": [74, 74, 85, 85, 98, 98, 116, 116, 129, 129, 143, 143, 153, 153, 159, 159, 180, 180, 192, 192, 206, 206, 232, 232, 250, 250, 259, 259, 268, 268, 299, 299, 314, 314, 324, 324, 355, 355, 362, 362, 407, 407, 421, 421, 448, 448, 470, 470, 511, 511, 549, 549, 563, 563, 577, 577, 720, 720, 782, 782], "q = (1/2, 0, 1/2)": [79, 79, 87, 87, 92, 92, 108, 108, 120, 120, 122, 122, 149, 149, 180, 180, 182, 182, 209, 209, 210, 210, 225, 225, 237, 237, 248, 248, 276, 276, 283, 283, 307, 307, 322, 322, 356, 356, 371, 371, 395, 395, 414, 414, 468, 468, 478, 478, 518, 518, 538, 538, 560, 560, 574, 574, 716, 716, 783, 783], "q = (0, 1/2, 1/2)": [79, 79, 88, 88, 103, 103, 108, 108, 115, 115, 125, 125, 166, 166, 179, 179, 190, 190, 195, 195, 211, 211, 226, 226, 248, 248, 263, 263, 264, 264, 291, 291, 294, 294, 333, 333, 357, 357, 379, 379, 399, 399, 423, 423, 449, 449, 468, 468, 530, 530, 552, 552, 558, 558, 576, 576, 721, 721, 780, 780], "q = (1/2, 1/2, 0)": [87, 87, 94, 94, 100, 100, 110, 110, 112, 112, 121, 121, 150, 150, 163, 163, 177, 177, 188, 188, 206, 206, 227, 227, 251, 251, 259, 259, 282, 282, 301, 301, 315, 315, 335, 335, 367, 367, 369, 369, 390, 390, 408, 408, 456, 456, 475, 475, 514, 514, 529, 529, 552, 552, 569, 569, 711, 711, 786, 786]}, "dispersion_cm-1": {"(ζ, 0, 0)": {"ζ = 0": [0, 0, 0, 81, 86, 99, 107, 115, 136, 137, 151, 157, 159, 160, 167, 173, 180, 190, 192, 197, 206, 212, 217, 224, 239, 248, 252, 263, 267, 268, 269, 278, 292, 317, 321, 327, 327, 342, 383, 384, 402, 405, 440, 442, 445, 448, 452, 479, 500, 508, 508, 534, 542, 572, 589, 594, 702, 708, 788, 794], "ζ = 1/4*": [55, 62, 73, 89, 96, 98, 104, 115, 116, 128, 137, 141, 150, 159, 168, 173, 174, 185, 198, 201, 210, 218, 226, 235, 239, 245, 255, 256, 260, 269, 275, 289, 294, 318, 324, 327, 338, 340, 370, 374, 403, 404, 418, 430, 456, 467, 467, 474, 514, 518, 530, 540, 554, 566, 580, 584, 705, 712, 787, 789], "ζ = 1/2": [73, 83, 87, 91, 97, 100, 101, 113, 114, 116, 120, 125, 157, 164, 166, 168, 182, 186, 195, 197, 213, 223, 229, 235, 236, 239, 251, 254, 262, 266, 276, 293, 301, 314, 319, 332, 348, 362, 376, 378, 387, 390, 414, 428, 464, 473, 476, 477, 529, 537, 544, 550, 551, 559, 566, 573, 715, 720, 781, 782]}, "(0, ζ, 0)": {"ζ = 0": [0, 0, 0, 76, 81, 101, 111, 115, 120, 136, 151, 158, 160, 164, 166, 172, 180, 181, 190, 195, 197, 211, 217, 224, 235, 248, 252, 257, 263, 267, 276, 287, 316, 320, 321, 327, 332, 356, 370, 383, 402, 405, 418, 440, 442, 448, 454, 479, 497, 508, 516, 540, 543, 572, 589, 594, 702, 718, 788, 794], "ζ = 1/4*": [48, 52, 89, 94, 94, 96, 107, 116, 120, 126, 142, 144, 152, 161, 163, 165, 180, 184, 188, 197, 201, 216, 222, 227, 243, 249, 259, 260, 264, 267, 289, 299, 305, 308, 327, 332, 345, 359, 360, 372, 397, 407, 426, 436, 443, 445, 460, 476, 508, 510, 525, 542, 551, 572, 583, 589, 706, 721, 784, 791], "ζ = 1/2": [74, 74, 85, 85, 98, 98, 116, 116, 129, 129, 143, 143, 153, 153, 159, 159, 180, 180, 192, 192, 206, 206, 232, 232, 250, 250, 259, 259, 268, 268, 299, 299, 314, 314, 324, 324, 355, 355, 362, 362, 407, 407, 421, 421, 448, 448, 470, 470, 511, 511, 549, 549, 563, 563, 577, 577, 720, 720, 782, 782]}, "(0, 0, ζ)": {"ζ = 0": [0, 0, 0, 81, 91, 99, 107, 115, 136, 138, 151, 157, 159, 160, 171, 180, 181, 190, 192, 197, 206, 210, 217, 224, 242, 248, 252, 257, 263, 267, 269, 282, 292, 317, 321, 327, 330, 354, 383, 384, 402, 405, 428, 440, 442, 448, 452, 479, 503, 508, 508, 540, 542, 572, 589, 594, 700, 702, 788, 794], "ζ = 1/4*": [33, 36, 65, 78, 84, 95, 114, 118, 122, 146, 148, 158, 159, 166, 169, 169, 174, 181, 192, 197, 208, 210, 218, 236, 241, 244, 245, 258, 261, 272, 279, 282, 294, 317, 319, 325, 330, 351, 373, 376, 409, 412, 435, 436, 443, 451, 452, 474, 504, 507, 522, 541, 542, 567, 589, 592, 701, 702, 788, 793], "ζ = 1/2": [61, 61, 65, 65, 96, 96, 117, 117, 135, 135, 149, 149, 155, 155, 164, 164, 184, 184, 194, 194, 207, 207, 227, 227, 241, 241, 252, 252, 268, 268, 285, 285, 305, 305, 323, 323, 340, 340, 366, 366, 420, 420, 433, 433, 447, 447, 464, 464, 506, 506, 542, 542, 549, 549, 590, 590, 702, 702, 790, 790]}}, "density_of_states": {"bin_width_cm-1": 40, "percent_of_modes": [0, 3, 11, 8, 10, 7, 9, 7, 6, 6, 5, 7, 3, 6, 4, 0, 0, 3, 0, 3]}, "mean_frequency_cm-1": 320, "mean_frequency_by_element_cm-1": {"Ca": 208, "Ho": 145, "Ta": 177, "O": 410}, "debye_temperature_of_the_mean_frequency_K": 614, "widest_gap_cm-1": 106, "branch_groups": [{"branches": 48, "range_cm-1": [0, 479], "kinetic_energy_percent": {"O": 51, "Ca": 25, "Ho": 12, "Ta": 12}}, {"branches": 8, "range_cm-1": [497, 594], "kinetic_energy_percent": {"O": 98}}, {"branches": 2, "range_cm-1": [700, 726], "kinetic_energy_percent": {"O": 94}}, {"branches": 2, "range_cm-1": [780, 794], "kinetic_energy_percent": {"O": 99}}], "zero_point_energy_meV_per_atom": 59.5, "vibrational_free_energy_meV_per_atom": {"50 K": 59, "100 K": 58, "200 K": 47, "298 K": 29, "600 K": -65, "1000 K": -246}, "vibrational_entropy_J_per_K_mol_atoms": {"50 K": 1.4, "100 K": 5.6, "200 K": 14.4, "298 K": 21.7, "600 K": 37.0, "1000 K": 49.3}, "isochoric_heat_capacity_J_per_K_mol_atoms": {"50 K": 3.4, "100 K": 9.0, "200 K": 16.4, "298 K": 20.0, "600 K": 23.4, "1000 K": 24.4}, "isochoric_specific_heat_at_298_K_J_per_g_K": 0.383, "mean_on_site_force_constant_N_per_m": {"Ca": 120, "Ho": 267, "Ta": 479, "O": 188}, "rms_displacement_along_one_axis_at_298_K_Å": {"Ca": 0.088, "Ho": 0.064, "Ta": 0.056, "O": 0.087}, "rms_displacement_along_one_axis_at_0_K_Å": {"Ca": 0.049, "Ho": 0.03, "Ta": 0.027, "O": 0.058}, "rms_displacement_by_axis_at_298_K_Å": {"Ca": {"a": 0.085, "b": 0.08, "c": 0.091}, "Ho": {"a": 0.065, "b": 0.061, "c": 0.066}, "Ta": {"a": 0.057, "b": 0.055, "c": 0.056}, "O": {"a": 0.085, "b": 0.085, "c": 0.088}}}, "ground_state": {"method": "r²SCAN", "program": "our DFT code", "energy_above_hull_meV_per_atom": 0, "magnetic_order_without_4f_moments": "none"}, "notes_on_the_results": {"notes": ["The optical frequencies at Γ are without the shift of the longitudinal modes, which takes none above the highest.", "The zone's boundary is listed only where a wave doubles the cell. The softest mode there has 30% of its kinetic energy on Ca, 27% on O, 25% on Ho and 18% on Ta.", "The remaining notes are on the crystal's structure and ground state.", "Learned potentials relaxed some other structures of this formula and put them higher, and DFT didn't calculate them, so one may still be lower."]}, "run_times": {"this_property": ["Our DFT code, r²SCAN single point, 37 runs (20 atoms, 32 k-points): 14 to 22 s each on 4 vCPUs (AMD EPYC), summing to 11 min.", "Our DFT code, r²SCAN single point, 108 runs (40 atoms, 16 k-points): 10 to 19 s each on 16 vCPUs (AMD EPYC), summing to 26 min.", "Our DFT code, r²SCAN DFPT permittivity and Born charges with their ground state (20 atoms, 36 k-points, 144-point k-mesh for the field's response in a reduced basis): 2.6 min on 16 vCPUs (AMD EPYC).", "phonopy, phonon spectrum and thermal properties from given force constants (20 atoms): 6 s on 4 vCPUs (AMD EPYC).", "phonopy, phonon density of states from given force constants (20 atoms): 3 s on 4 vCPUs (AMD EPYC).", "phonopy, phonon dispersion from given force constants (20 atoms): 2 s on 4 vCPUs (AMD EPYC).", "Together these used 8.3 vCPU-hours."]}}